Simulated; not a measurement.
{"material": "amorphous SiO₂/largely crystalline HfO₂ with an oxide layer of 75% Sm and 25% Al", "family": "dipole layers between amorphous silica and largely crystalline hafnia", "design": {"dopant": "Sm", "codopant": "Al", "share": 25}, "added_cations_1e14_per_cm2": {"Al": 1.81, "Sm": 5.44}, "method": "Learned potentials made this structure. NEP89 quenched the two films, and PET-MAD relaxed them, and then, with every mass set to 25 u, melted the middle of the stack at 5000 K, held it at 3200 K for 4.5 ps, cooled it to 1400 K in 9 ps and then to 100 K, and relaxed it. r²SCAN in our DFT code at 500 eV (PAW, Γ point, dipole correction) then relaxed it for up to 12 steps, towards 0.12 eV/Å. Atoms tagged 0 stayed where the potentials put them, and those tagged 2 moved as one body. The undoped stacks' and crystalline oxides' values were calculated beforehand in our DFT code, with the same PAW files. A threshold shift is the vacuum step of a blank, which is the same stack with a layer of HfO₂, less this stack's. The learned potential is poor for open 4f shells, so it melted Y in place of Sm, and only the DFT relaxation tells the two apart. There Sm is trivalent, with its 4f electrons held in the core, so their levels are left out of the gap.", "check_against_measurements": "This method missed its check: for six elements, differences between mean shifts were 0.32 V off, where 0.25 was allowed and predicting no change gives 0.44. That supports a large change's direction, and not its size. The other quantities are unchecked. Measured with Al alone, in other stacks: +40 mV for each 10¹⁴/cm² (Suarez-Segovia et al., IEEE Electron Device Letters), and +0.12 V for 0.56 nm of its oxide (Zheng et al., IEEE Transactions on Electron Devices, 2022). No measured shift was compared for Sm.", "limits": "There is no silicon channel, gate metal or fixed charge, and the layer was put at the interface by hand. The potentials have no explicit long-range electrostatics. PET-MAD's energies favour large dipoles more than r²SCAN's do, so it probably exaggerates differences between layers. The slab's free faces can set its gap. The melt's height is fixed by an assumed volume for each oxide, which the added thickness mostly repeats.", "note": "This is one small glass. Its step scatters from glass to glass by 0.6 to 1.2 V, depending on the layer, so only the mean of many is a prediction. A state's shares are as our DFT code divides it among the atoms, and another division would give other shares.", "caution": "Some of these results are doubtful; see the notes after them.", "zero_of_the_shifts": "The blank only adds HfO₂ to HfO₂, which should shift nothing, yet its vacuum step lies 0.26 ± 0.05 V from that of the stack with no layer, for an unknown cause. So the zero of these shifts is unsure by about that much, and those from the blank were mostly more negative than the measured ones.", "threshold_shift_of_all_cells_V": {"mean": -0.41, "standard_error": 0.08, "cells": 128, "mean_from_the_stack_with_no_layer": -0.145}, "r2SCAN": {"vacuum_step_hafnia_less_silica_eV": -1.393, "slab_gap_eV": 3.712, "highest_filled_state_shares": {"O": 0.94, "Si": 0.01, "Hf": 0.01, "Sm": 0.05, "Al": 0.0}, "lowest_empty_state_shares": {"O": 0.4, "Si": 0.0, "Hf": 0.59, "Sm": 0.0, "Al": 0.0}, "threshold_shift_V": -0.534, "largest_force_left_eV_per_angstrom": 0.044, "dopants": {"Al": {"effective_coordination_number": 3.96, "oxygen_bond_angstrom": 1.768, "share_of_its_oxygens_on_Si": 0.12, "share_of_its_oxygens_on_Hf": 0.75}, "Sm": {"effective_coordination_number": 5.37, "oxygen_bond_angstrom": 2.325, "share_of_its_oxygens_on_Si": 0.37, "share_of_its_oxygens_on_Hf": 0.6}}, "Si_O_Si_bridges": 42, "oxygens_on_one_Si": 12, "O_O_bonds": 0}, "structure_from_the_learned_potentials": {"cell_angstrom": [10.5, 10.5, 29.0], "elements": "O O O O Si O O Si Si Si O O Si O O O O Si Si O O O O O Si Si O Si O O O O O Si Si Si O Si Si Si Si O O O O O O Si O O O O O O O O O O Si Si Si O O Si O O Si O O O Si O O O O O Hf O O Hf O O O O Hf O O O O O O O Hf O Hf O Hf O O Hf O O Hf Hf Hf Hf O Hf Hf O O Hf O O Hf O O O O O O Hf Hf O Hf O O O O O Hf Hf Hf O O Hf O Hf O O Hf O O O Sm O O Sm O O O Sm O Al Al Sm O O O O O Sm Sm O", "tags": "10110100000110001001000101100101011111111000110110010101111011101001000121111222212212211111221112221112111221121212212121112112121222221221122211111111111111111111", "positions_angstrom": [[4.01, 5.828, 12.563], [8.428, 9.501, 7.505], [1.142, 2.53, 9.769], [0.142, 6.374, 13.034], [6.46, 1.243, 6.029], [5.286, 7.549, 11.024], [7.334, 5.438, 5.746], [0.918, 10.482, 6.543], [5.293, 10.36, 8.273], [8.407, 6.592, 6.204], [3.147, 2.494, 6.112], [8.917, 4.562, 12.585], [6.751, 8.26, 11.327], [2.041, 4.934, 6.082], [6.105, 4.55, 7.995], [6.341, 0.931, 7.621], [5.243, 0.121, 9.854], [0.314, 2.493, 8.356], [7.405, 8.448, 8.201], [1.735, 10.027, 10.248], [0.814, 1.424, 7.265], [8.409, 8.034, 5.373], [5.873, 8.886, 7.812], [4.738, 5.156, 10.23], [0.693, 5.272, 6.95], [2.142, 10.21, 11.825], [3.652, 9.918, 12.092], [3.574, 0.929, 6.157], [9.287, 2.164, 8.749], [5.286, 2.714, 9.72], [3.861, 0.274, 7.633], [0.485, 8.347, 15.144], [2.281, 0.068, 5.645], [0.548, 9.426, 9.345], [4.083, 6.637, 14.053], [10.417, 5.071, 12.136], [8.544, 4.541, 15.374], [1.13, 6.544, 9.767], [9.009, 1.203, 10.012], [8.151, 3.929, 13.883], [1.831, 8.69, 14.314], [7.872, 6.982, 7.696], [10.147, 10.115, 5.594], [5.003, 0.852, 5.359], [7.85, 7.434, 12.228], [0.302, 7.928, 9.858], [0.218, 3.897, 7.614], [5.823, 1.45, 10.596], [1.795, 1.314, 12.096], [9.927, 5.966, 6.179], [1.153, 6.205, 8.177], [2.652, 6.723, 10.394], [7.592, 0.254, 5.368], [1.254, 9.241, 12.837], [3.555, 4.084, 8.122], [7.482, 1.242, 10.51], [5.127, 7.823, 14.192], [6.584, 3.909, 13.715], [0.803, 2.349, 11.377], [6.264, 4.364, 6.364], [4.138, 6.417, 11.039], [9.699, 10.278, 9.699], [0.208, 5.469, 10.568], [4.898, 4.13, 9.036], [9.76, 1.743, 11.385], [6.743, 2.852, 5.914], [3.355, 4.049, 6.497], [0.875, 3.722, 12.24], [0.94, 9.397, 7.747], [4.732, 4.597, 5.808], [8.635, 9.6, 5.896], [7.429, 8.481, 9.828], [4.568, 9.576, 21.826], [7.79, 9.889, 17.108], [8.55, 7.478, 19.932], [8.82, 1.145, 19.987], [1.117, 4.184, 17.458], [7.336, 0.83, 23.586], [2.038, 9.574, 21.62], [0.796, 2.576, 23.208], [7.336, 7.832, 23.597], [6.582, 0.535, 14.802], [7.336, 4.325, 23.592], [4.893, 4.33, 23.634], [4.56, 2.602, 19.363], [4.893, 7.824, 23.637], [4.572, 2.578, 21.821], [10.176, 9.145, 18.169], [6.181, 1.177, 19.258], [8.648, 4.422, 20.018], [3.514, 4.249, 20.06], [0.82, 0.502, 19.936], [6.041, 2.577, 23.215], [9.815, 9.576, 21.829], [7.694, 2.626, 19.085], [6.128, 3.941, 19.226], [9.445, 2.403, 16.081], [4.894, 0.829, 23.637], [7.287, 6.085, 21.637], [6.04, 9.576, 23.218], [2.652, 5.434, 17.528], [3.333, 8.084, 19.958], [9.583, 9.363, 16.23], [0.791, 6.077, 23.21], [0.461, 2.334, 19.765], [4.6, 9.79, 18.962], [1.83, 2.454, 18.268], [3.453, 7.826, 22.106], [6.036, 6.077, 23.218], [0.902, 4.577, 19.576], [0.678, 3.34, 15.774], [8.7, 7.828, 22.119], [2.772, 9.817, 14.988], [7.286, 9.578, 21.633], [9.915, 5.976, 19.461], [4.57, 6.078, 21.818], [10.148, 4.33, 23.639], [3.716, 0.806, 19.995], [2.09, 7.83, 23.584], [4.295, 2.867, 17.441], [9.816, 6.08, 21.825], [2.782, 6.075, 19.457], [1.432, 9.232, 19.376], [6.15, 8.439, 19.264], [3.456, 4.328, 22.103], [5.004, 0.07, 17.134], [7.199, 5.941, 17.637], [2.043, 2.579, 21.62], [7.518, 2.12, 17.057], [2.09, 4.323, 23.577], [6.566, 6.429, 19.468], [3.458, 0.827, 22.103], [8.704, 4.329, 22.117], [10.149, 0.828, 23.637], [9.819, 2.58, 21.825], [0.795, 9.574, 23.21], [2.749, 9.743, 18.026], [8.706, 0.828, 22.114], [2.089, 0.824, 23.574], [9.977, 5.639, 17.488], [9.233, 7.706, 13.622], [2.04, 6.083, 21.624], [10.147, 7.825, 23.641], [7.292, 2.582, 21.631], [4.809, 10.02, 13.844], [6.539, 9.622, 12.169], [10.324, 0.677, 16.092], [8.126, 9.616, 19.242], [8.994, 9.623, 14.036], [4.74, 6.238, 18.778], [3.954, 1.815, 14.698], [4.907, 4.906, 17.029], [8.767, 2.418, 14.129], [8.536, 5.918, 16.463], [6.61, 0.607, 16.543], [2.972, 1.076, 16.434], [0.992, 7.211, 19.462], [2.593, 7.267, 14.196], [4.327, 5.297, 14.981], [5.554, 1.712, 12.151], [9.733, 2.888, 18.148], [4.584, 3.354, 13.443], [7.819, 0.664, 13.071], [8.624, 7.366, 15.507]]}, "structure_after_r2SCAN": {"cell_angstrom": [10.5, 10.5, 29.0], "elements": "O O O O Si O O Si Si Si O O Si O O O O Si Si O O O O O Si Si O Si O O O O O Si Si Si O Si Si Si Si O O O O O O Si O O O O O O O O O O Si Si Si O O Si O O Si O O O Si O O O O O Hf O O Hf O O O O Hf O O O O O O O Hf O Hf O Hf O O Hf O O Hf Hf Hf Hf O Hf Hf O O Hf O O Hf O O O O O O Hf Hf O Hf O O O O O Hf Hf Hf O O Hf O Hf O O Hf O O O Sm O O Sm O O O Sm O Al Al Sm O O O O O Sm Sm O", "tags": "10110100000110001001000101100101011111111000110110010101111011101001000121111222212212211111221112221112111221121212212121112112121222221221122211111111111111111111", "positions_angstrom": [[3.959, 5.954, 12.465], [8.428, 9.501, 7.505], [1.145, 2.533, 9.765], [0.171, 6.363, 13.044], [6.46, 1.243, 6.029], [5.366, 7.551, 10.932], [7.334, 5.438, 5.746], [0.918, 10.482, 6.543], [5.293, 10.36, 8.273], [8.407, 6.592, 6.204], [3.147, 2.494, 6.112], [8.918, 4.621, 12.415], [6.809, 8.276, 11.299], [2.041, 4.934, 6.082], [6.105, 4.55, 7.995], [6.341, 0.931, 7.621], [5.223, 0.103, 9.847], [0.314, 2.493, 8.356], [7.405, 8.448, 8.201], [1.738, 10.055, 10.198], [0.814, 1.424, 7.265], [8.409, 8.034, 5.373], [5.873, 8.886, 7.812], [4.721, 5.138, 10.243], [0.693, 5.272, 6.95], [2.13, 10.198, 11.774], [3.628, 9.866, 12.045], [3.574, 0.929, 6.157], [9.287, 2.164, 8.749], [5.257, 2.706, 9.703], [3.861, 0.274, 7.633], [0.496, 8.392, 15.079], [2.281, 0.068, 5.645], [0.544, 9.429, 9.333], [4.066, 6.68, 13.971], [10.452, 5.094, 12.101], [8.559, 4.757, 15.203], [1.172, 6.582, 9.742], [9.005, 1.191, 9.979], [8.165, 4.069, 13.757], [1.831, 8.727, 14.24], [7.872, 6.982, 7.696], [10.147, 10.115, 5.594], [5.003, 0.852, 5.359], [7.936, 7.465, 12.171], [0.303, 7.938, 9.862], [0.218, 3.897, 7.614], [5.813, 1.436, 10.548], [1.768, 1.293, 12.077], [9.927, 5.966, 6.179], [1.153, 6.205, 8.177], [2.712, 6.825, 10.272], [7.592, 0.254, 5.368], [1.212, 9.207, 12.749], [3.555, 4.084, 8.122], [7.466, 1.242, 10.422], [5.154, 7.805, 14.19], [6.604, 3.977, 13.561], [0.79, 2.347, 11.366], [6.264, 4.364, 6.364], [4.167, 6.487, 10.949], [9.692, 10.268, 9.698], [0.313, 5.484, 10.558], [4.898, 4.13, 9.036], [9.741, 1.754, 11.353], [6.743, 2.852, 5.914], [3.355, 4.049, 6.497], [0.877, 3.716, 12.231], [0.94, 9.397, 7.747], [4.732, 4.597, 5.808], [8.635, 9.6, 5.896], [7.483, 8.523, 9.811], [4.659, 9.794, 21.638], [7.872, 10.164, 16.878], [8.63, 7.691, 19.768], [8.945, 1.438, 19.803], [1.185, 4.436, 17.252], [7.428, 1.048, 23.398], [2.13, 9.792, 21.432], [0.888, 2.795, 23.02], [7.428, 8.05, 23.409], [6.605, 0.796, 14.7], [7.428, 4.543, 23.404], [4.984, 4.548, 23.446], [4.659, 2.792, 19.199], [4.984, 8.042, 23.449], [4.663, 2.797, 21.633], [10.24, 9.341, 18.0], [6.32, 1.396, 19.04], [8.749, 4.636, 19.838], [3.604, 4.453, 19.872], [0.907, 0.732, 19.756], [6.133, 2.795, 23.026], [9.906, 9.794, 21.641], [7.793, 2.878, 18.886], [6.21, 4.156, 19.058], [9.563, 2.548, 15.936], [4.986, 1.047, 23.449], [7.379, 6.303, 21.449], [6.131, 9.794, 23.03], [2.744, 5.638, 17.347], [3.411, 8.301, 19.772], [9.63, 9.558, 16.06], [0.883, 6.295, 23.022], [0.528, 2.566, 19.582], [4.628, 9.94, 18.753], [1.872, 2.705, 18.093], [3.545, 8.045, 21.918], [6.127, 6.296, 23.03], [0.979, 4.812, 19.37], [0.781, 3.498, 15.601], [8.792, 8.046, 21.931], [2.723, 9.888, 14.883], [7.378, 9.796, 21.445], [9.99, 6.206, 19.253], [4.662, 6.297, 21.63], [10.24, 4.549, 23.451], [3.828, 0.996, 19.804], [2.181, 8.048, 23.396], [4.371, 3.001, 17.294], [9.908, 6.298, 21.637], [2.873, 6.276, 19.257], [1.478, 9.437, 19.213], [6.197, 8.631, 19.09], [3.548, 4.546, 21.914], [5.056, 0.207, 16.954], [7.341, 6.146, 17.52], [2.134, 2.797, 21.432], [7.587, 2.378, 16.869], [2.181, 4.542, 23.389], [6.644, 6.637, 19.318], [3.55, 1.045, 21.915], [8.796, 4.547, 21.929], [10.241, 1.046, 23.449], [9.91, 2.799, 21.637], [0.886, 9.792, 23.022], [2.77, 9.914, 17.852], [8.798, 1.046, 21.926], [2.181, 1.043, 23.386], [10.082, 5.874, 17.276], [9.347, 7.841, 13.515], [2.132, 6.301, 21.436], [10.239, 8.043, 23.453], [7.383, 2.801, 21.443], [4.842, 10.085, 13.85], [6.565, 9.619, 12.14], [10.504, 0.846, 15.959], [8.18, 9.875, 19.069], [9.093, 9.774, 13.934], [4.83, 6.447, 18.61], [3.892, 1.91, 14.528], [5.084, 5.048, 16.841], [8.852, 2.595, 14.038], [8.616, 6.117, 16.294], [6.631, 0.876, 16.424], [2.78, 1.282, 16.278], [1.067, 7.419, 19.3], [2.592, 7.313, 14.161], [4.262, 5.295, 14.81], [5.56, 1.675, 12.097], [9.805, 3.136, 17.945], [4.511, 3.456, 13.226], [7.851, 0.832, 12.937], [8.627, 7.573, 15.363]]}, "notes_on_the_results": {"known_limit": "Where our DFT code holds a lanthanide's 4f shell in the core, it uses pslibrary's PAW files with an added f projector. That projector was set by agreement with VASP, so a repeat in VASP isn't wholly independent. "}, "run_times": ["melt and quench of 2 cells with the learned potential PET-MAD, 64 runs (164 atoms): 2,030 to 4,439 s each on 4 vCPUs (AMD EPYC, Intel Xeon).", "r²SCAN relaxation in our DFT code, 128 runs (164 atoms): 111 to 1,265 s each on 16 vCPUs (AMD EPYC, Intel Xeon).", "HSE06 single point in our DFT code, 4 runs (164 atoms): 467 to 897 s each on 16 vCPUs (AMD EPYC, Intel Xeon)."]}